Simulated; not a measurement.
{"formula": "C28H20N2O4", "space_group": "P-1", "property": "electric field gradients and quadrupole couplings", "method": {"name": "r²SCAN+rVV10", "program": "dft", "known_error": "In our tests on 74 crystals, 83 quadrupole couplings of various elements lay typically 10% from the measured ones, and within 25% four times in five, though small ones can be far off."}, "notes": ["The gradients are for atoms at rest. Vzz is the tensor's principal value of largest size. A coupling is the size of eQVzz/h, for the isotope's tabulated quadrupole moment Q (Stone, IAEA, INDC(NDS)-0833, 2021). A site's number counts its element's sites in the structure's order.", "Our tests had no ²H, and no ¹⁴N in a molecule. Where water or a CH₃, NH₃ or NH₄ group turns, a measured coupling is an average, and can be far smaller.", "The remaining notes are on the crystal's structure and ground state.", "In a crystal of molecules, the gap in r²SCAN+rVV10 was typically 35 to 45% narrower than by G₀W₀ in our tests."], "caution": "Some of these results are doubtful; see the notes after them.", "structure": {"cell": {"a": 5.471, "b": 7.958, "c": 13.162, "alpha": 73.22, "beta": 82.24, "gamma": 74.44}, "sites": [["C", "2i", -0.002, 0.0986, 0.114], ["C", "2i", 0.0197, 0.7175, 0.6314], ["C", "2i", 0.0608, 0.5322, 0.676], ["C", "2i", 0.0612, 0.7596, 0.306], ["C", "2i", 0.0751, 0.7133, 0.9286], ["C", "2i", 0.095, 0.5625, 0.3483], ["C", "2i", 0.172, 0.9819, 0.8108], ["C", "2i", 0.1732, 0.1923, 0.4381], ["C", "2i", 0.2355, 0.9904, 0.0797], ["C", "2i", 0.2903, 0.471, 0.4165], ["C", "2i", 0.3064, 0.6124, 0.8977], ["C", "2i", 0.3288, 0.2864, 0.4621], ["C", "2i", 0.4054, 0.8835, 0.7804], ["C", "2i", 0.4729, 0.6977, 0.8242], ["H", "2i", 0.0544, 0.3493, 0.0124], ["H", "2i", 0.1371, 0.7921, 0.6513], ["H", "2i", 0.2119, 0.4613, 0.7293], ["H", "2i", 0.202, 0.0478, 0.4728], ["H", "2i", 0.2795, 0.8437, 0.1119], ["H", "2i", 0.3605, 0.4671, 0.9317], ["H", "2i", 0.3433, 0.3797, 0.1986], ["H", "2i", 0.4089, 0.5484, 0.4323], ["H", "2i", 0.4791, 0.2169, 0.5164], ["H", "2i", 0.5337, 0.9536, 0.7249], ["O", "2i", 0.1166, 0.1686, 0.7679], ["O", "2i", 0.175, 0.8497, 0.3323], ["N", "2i", 0.3937, 0.0634, 0.011]], "relaxed_in": "r²SCAN+rVV10", "starting_structure": "a measured one from the Crystallography Open Database"}, "values": {"sites": {"C1": {"Vzz_1e21_V_per_m2": 2.13, "asymmetry": 0.34}, "C2": {"Vzz_1e21_V_per_m2": 3.15, "asymmetry": 0.01}, "C3": {"Vzz_1e21_V_per_m2": 3.34, "asymmetry": 0.14}, "C4": {"Vzz_1e21_V_per_m2": -3.75, "asymmetry": 0.7}, "C5": {"Vzz_1e21_V_per_m2": 3.08, "asymmetry": 0.2}, "C6": {"Vzz_1e21_V_per_m2": 1.97, "asymmetry": 0.9}, "C7": {"Vzz_1e21_V_per_m2": -3.7, "asymmetry": 0.68}, "C8": {"Vzz_1e21_V_per_m2": 3.45, "asymmetry": 0.09}, "C9": {"Vzz_1e21_V_per_m2": 3.28, "asymmetry": 0.17}, "C10": {"Vzz_1e21_V_per_m2": 3.39, "asymmetry": 0.1}, "C11": {"Vzz_1e21_V_per_m2": 2.94, "asymmetry": 0.06}, "C12": {"Vzz_1e21_V_per_m2": 2.96, "asymmetry": 0.1}, "C13": {"Vzz_1e21_V_per_m2": 2.72, "asymmetry": 0.19}, "C14": {"Vzz_1e21_V_per_m2": 3.25, "asymmetry": 0.05}, "H1": {"Vzz_1e21_V_per_m2": 2.91, "asymmetry": 0.05, "isotope": "2H", "quadrupole_coupling_size_MHz": 0.201, "highest_NQR_line_MHz": 0.153}, "H2": {"Vzz_1e21_V_per_m2": 2.86, "asymmetry": 0.06, "isotope": "2H", "quadrupole_coupling_size_MHz": 0.197, "highest_NQR_line_MHz": 0.151}, "H3": {"Vzz_1e21_V_per_m2": 2.87, "asymmetry": 0.04, "isotope": "2H", "quadrupole_coupling_size_MHz": 0.198, "highest_NQR_line_MHz": 0.151}, "H4": {"Vzz_1e21_V_per_m2": 2.88, "asymmetry": 0.05, "isotope": "2H", "quadrupole_coupling_size_MHz": 0.199, "highest_NQR_line_MHz": 0.152}, "H5": {"Vzz_1e21_V_per_m2": 2.71, "asymmetry": 0.06, "isotope": "2H", "quadrupole_coupling_size_MHz": 0.188, "highest_NQR_line_MHz": 0.143}, "H6": {"Vzz_1e21_V_per_m2": 2.8, "asymmetry": 0.07, "isotope": "2H", "quadrupole_coupling_size_MHz": 0.194, "highest_NQR_line_MHz": 0.149}, "H7": {"Vzz_1e21_V_per_m2": 2.87, "asymmetry": 0.06, "isotope": "2H", "quadrupole_coupling_size_MHz": 0.198, "highest_NQR_line_MHz": 0.152}, "H8": {"Vzz_1e21_V_per_m2": 2.91, "asymmetry": 0.05, "isotope": "2H", "quadrupole_coupling_size_MHz": 0.201, "highest_NQR_line_MHz": 0.153}, "H9": {"Vzz_1e21_V_per_m2": 2.82, "asymmetry": 0.06, "isotope": "2H", "quadrupole_coupling_size_MHz": 0.195, "highest_NQR_line_MHz": 0.149}, "H10": {"Vzz_1e21_V_per_m2": 2.81, "asymmetry": 0.06, "isotope": "2H", "quadrupole_coupling_size_MHz": 0.194, "highest_NQR_line_MHz": 0.148}, "O1": {"Vzz_1e21_V_per_m2": 16.0, "asymmetry": 0.48, "isotope": "17O", "quadrupole_coupling_size_MHz": 9.93, "highest_NQR_line_MHz": 2.86}, "O2": {"Vzz_1e21_V_per_m2": -14.7, "asymmetry": 0.0, "isotope": "17O", "quadrupole_coupling_size_MHz": 9.09, "highest_NQR_line_MHz": 2.73}, "N": {"Vzz_1e21_V_per_m2": -10.1, "asymmetry": 0.11, "Vzz_axis": "at 41° to its shortest bond (to C)", "isotope": "14N", "quadrupole_coupling_size_MHz": 4.99, "highest_NQR_line_MHz": 3.88}}}, "ground_state": {"method": "r²SCAN+rVV10", "program": "dft", "energy_above_hull_meV_per_atom": 243, "magnetic_order": "none"}, "notes_on_the_results": {"notes": ["By Löwdin's projections, N's p orbital along the axis of Vzz holds 1.56 electrons, and the two across it 1.09 each on average. These counts move charge from anions to cations, so they compare only between sites with like neighbours, and to about 0.03 electron. In our tests such counts followed large changes of a gradient, but not always those of about 10%.", "Where the asymmetry is near 1, Vzz's sign and axis say little."]}, "run_times": {"this_property": ["r²SCAN+rVV10 single point with electric field gradients (54 atoms, 100 k-points): 31 s on 16 vCPUs (AMD EPYC).", "r²SCAN+rVV10 single point (54 atoms, 100 k-points): 43 s on 16 vCPUs (AMD EPYC).", "Together these used 20 vCPU-minutes."]}}